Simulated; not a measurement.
{"formula": "BeCdGe2As4", "space_group": "I-4", "property": "surface energy and band edges", "of": {"face": "(0 0 1)", "terminations": ["CdGe, with 2 As at 1.51 Å beneath it as cut", "2 As, with BeGe at 1.29 Å beneath it as cut"]}, "method": {"name": "r²SCAN on a slab", "program": "dft"}, "notes": ["The cut breaks 6.2 Cd–As (2.59 Å) and 6.2 Ge–As (2.43 Å) bonds per nm², for the two new faces together.", "The slab's two sides differ, so its energy and stress are their means, and any pair of numbers is in the order of the terminations.", "The slab is bare and stoichiometric. A learned potential (PET-OMat) chose its cut."], "caution": "Some of these results are doubtful; see the notes after them.", "values": {"mean_surface_energy_J_per_m2": null, "ionisation_energy_eV": null, "electron_affinity_eV": null}, "structure": {"cell": {"a": 5.66, "c": 11.203}, "sites": [["Be", "2a", 0, 0, 0], ["Cd", "2c", 0, 0.5, 0.25], ["Ge", "2b", 0, 0, 0.5], ["Ge", "2d", 0, 0.5, 0.75], ["As", "8g", 0.2254, 0.2497, 0.8849]], "relaxed_in": "r²SCAN", "starting_structure": "a calculated one from the Open Quantum Materials Database", "slab": {"atoms": 32, "thickness_A": 22.4, "surface_cell": {"a": 5.66, "b": 5.66, "gamma": 90.0}}}, "ground_state": {"method": "r²SCAN", "program": "dft", "energy_above_hull_meV_per_atom": 39, "magnetic_order": "none"}, "notes_on_the_results": {"notes": ["As cut, the slab has an electric field inside, from a polar cut or from charge that passes between its sides, and it wasn't relaxed. Another termination of this face needn't have one. Such a field tilts a slab's levels, and makes its energy depend on its thickness. So its figures are unreliable, and none is given as a value.", "The remaining notes are on the crystal's structure and ground state.", "At its size, the gap in r²SCAN is typically 20 to 40% too narrow, by our tests, and can be under half the real one."], "on_the_method": {"known_error": "None applies, since it gives no value."}}, "run_times": {"this_property": ["The learned potential PET-OMat, first guess at the structure, which DFT may not use (8 atoms): 9 s on 4 vCPUs (AMD EPYC).", "The learned potential PET-OMat, screening and relaxations of candidate slabs, 3 runs (at most 128 atoms): from 82 s (1 face) to 6.0 min (14 faces) on 16 vCPUs (AMD EPYC), summing to 8.8 min.", "r²SCAN relaxation in a fixed cell (32 atoms, 8 k-points, cell with vacuum, 5 steps): 93 s on 4 vCPUs (Intel Xeon 6975P-C).", "r²SCAN single point, 2 runs: 16 s (8 atoms, 180 k-points) and 2.0 min (32 atoms, 15 k-points, cell with vacuum) on 4 vCPUs (Intel Xeon).", "r²SCAN relaxation in a fixed cell, 8 runs (cell with vacuum): from 53 s (48 atoms, 8 k-points, 6 steps) to 6.3 min (64 atoms, 24 k-points, 7 steps) on 16 vCPUs (AMD EPYC), summing to 17 min.", "r²SCAN single point, 25 runs: from 14 s (48 atoms, 6 k-points, cell with vacuum) to 3.4 min (64 atoms, 48 k-points, cell with vacuum) on 16 vCPUs (AMD EPYC), summing to 31 min.", "r²SCAN single point, 3 runs: from 14 s (8 atoms, 150 k-points) to 40 s (32 atoms, 6 k-points, cell with vacuum) on 4 vCPUs (AMD EPYC), summing to 69 s.", "r²SCAN single point with band energies, 3 runs (15 k-points, cell with vacuum): from 92 s (48 atoms, bands at 18 k-points) to 3.1 min (64 atoms, bands at 22 k-points) on 16 vCPUs (AMD EPYC), summing to 7.8 min.", "r²SCAN single point with band energies, 2 runs (8 atoms, bands at 1 k-point): 5 s (75 k-points) and 6 s (5×5×5 k-mesh) on 4 vCPUs (AMD EPYC).", "HSE06 single point with band energies (8 atoms, 75 k-points, bands at 3 k-points): 26 s on 16 vCPUs (AMD EPYC).", "HSE06 single point, 4 runs (6 k-points, cell with vacuum): from 1.8 min (32 atoms) to 4.3 min (48 atoms) on 16 vCPUs (AMD EPYC), summing to 12 min.", "Together these used 21 vCPU-hours.", "These runs were for 6 cuts of its faces together."]}}